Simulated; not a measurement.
{"formula": "Rb2KCrF6", "space_group": "Fm-3m", "property": "phonon spectrum", "method": {"name": "harmonic phonons by finite displacements in r²SCAN+U", "program": "Our DFT code for the forces and phonopy 4.13 for the interpolation, with our own scripts for the force constants and sums", "known_error": "In our tests of r²SCAN, 11 of 136 crystals with a measured structure had an imaginary mode, and in 7 crystals whose lowest mode was at 20i to 73i cm⁻¹, VASP's lay within 9 cm⁻¹ of it."}, "notes": ["The force constants are from frozen waves at 8 distinct wavevectors, on a superlattice that is at least 24 Å across.", "The LO–TO splitting is from Born charges and ε∞ found by perturbation theory in our DFT code with PBEsol+U, on the crystal as relaxed in PBEsol+U, with a U of 2.8 eV on Cr, so the longitudinal modes and the highest frequency are less sure than the rest.", "The optical frequencies at Γ are without the shift of the longitudinal modes.", "The zone's boundary is listed only where a wave doubles the cell.", "The dispersion's lines are in the reciprocal axes of the conventional cell, and run from Γ up to the wave that doubles the primitive cell. At ζ = 0 the longitudinal modes have their shift for that direction.", "A negative frequency is an imaginary one.", "The remaining notes are on the crystal's structure and ground state.", "In our tests on five chlorides and bromides, the gap in r²SCAN with a U was up to 1.5 eV too narrow. We have tested no fluoride, whose gap may be several eV too narrow.", "r²SCAN+U can choose the wrong magnetic order, or give one to a crystal that really has none."], "caution": "Some of these results are doubtful; see the notes after them.", "structure": {"cell": {"a": 8.814}, "sites": [["Rb", "8c", 0.25, 0.25, 0.25], ["K", "4a", 0, 0, 0], ["Cr", "4b", 0.5, 0.5, 0.5], ["F", "24e", 0.2829, 0, 0]], "relaxed_in": "r²SCAN+U (U = 1 eV on Cr)", "starting_structure": "a measured one from the Crystallography Open Database"}, "values": {"has_imaginary_modes": true, "most_imaginary_frequency_cm-1": -46, "most_imaginary_at": "Γ", "highest_frequency_cm-1": 593, "optical_frequencies_at_gamma_cm-1": [-46, -46, -46, 65, 65, 65, 70, 70, 70, 174, 174, 174, 183, 183, 183, 237, 237, 237, 302, 302, 302, 458, 458, 530, 530, 530, 553], "highest_longitudinal_frequency_at_gamma_cm-1": 591, "frequencies_at_zone_boundary_cm-1": {"X": [-41, 47, 47, 50, 50, 50, 52, 52, 72, 72, 91, 98, 179, 179, 180, 181, 183, 183, 223, 223, 253, 304, 304, 319, 457, 490, 532, 532, 546, 550], "L": [-25, 21, 21, 57, 57, 58, 58, 64, 70, 91, 91, 127, 170, 179, 179, 183, 183, 184, 230, 230, 253, 292, 292, 306, 461, 461, 528, 528, 553, 591]}, "dispersion_cm-1": {"(ζ, 0, 0)": {"ζ = 0": [-46, -46, -46, 0, 0, 0, 65, 65, 65, 70, 70, 105, 174, 174, 174, 183, 183, 211, 237, 237, 237, 302, 302, 303, 458, 458, 530, 530, 553, 591], "ζ = 1/2": [-43, -8, -8, 31, 31, 58, 62, 62, 70, 71, 71, 132, 176, 176, 177, 183, 183, 186, 230, 230, 245, 303, 303, 303, 458, 468, 531, 531, 553, 579], "ζ = 1": [-41, 47, 47, 50, 50, 50, 52, 52, 72, 72, 91, 98, 179, 179, 180, 181, 183, 183, 223, 223, 253, 304, 304, 319, 457, 490, 532, 532, 546, 550]}, "(ζ, ζ, 0)": {"ζ = 0": [-46, -46, -46, 0, 0, 0, 65, 65, 65, 70, 70, 105, 174, 174, 174, 183, 183, 211, 237, 237, 237, 302, 302, 303, 458, 458, 530, 530, 553, 591], "ζ = 1/2": [-17, 9, 20, 43, 56, 57, 59, 68, 71, 74, 91, 121, 173, 178, 180, 181, 182, 186, 230, 238, 239, 292, 303, 308, 461, 464, 528, 535, 552, 579], "ζ = 1": [-41, 47, 47, 50, 50, 50, 52, 52, 72, 72, 91, 98, 179, 179, 180, 181, 183, 183, 223, 223, 253, 304, 304, 319, 457, 490, 532, 532, 546, 550]}, "(ζ, ζ, ζ)": {"ζ = 0": [-46, -46, -46, 0, 0, 0, 65, 65, 65, 70, 70, 105, 174, 174, 174, 183, 183, 211, 237, 237, 237, 302, 302, 303, 458, 458, 530, 530, 553, 591], "ζ = 1/4": [-37, -29, -29, 41, 41, 55, 63, 63, 66, 79, 79, 108, 172, 178, 178, 182, 182, 201, 233, 233, 246, 297, 297, 304, 460, 460, 529, 529, 553, 593], "ζ = 1/2": [-25, 21, 21, 57, 57, 58, 58, 64, 70, 91, 91, 127, 170, 179, 179, 183, 183, 184, 230, 230, 253, 292, 292, 306, 461, 461, 528, 528, 553, 591]}}, "density_of_states": {"bin_width_cm-1": 40, "percent_of_modes": [6, 22, 7, 1, 20, 7, 3, 10, 0, 0, 0, 6, 0, 11, 3], "percent_imaginary": 4.6}, "mean_frequency_cm-1": null, "zero_point_energy_meV_per_atom": null, "vibrational_entropy_J_per_K_mol_atoms": null, "isochoric_heat_capacity_J_per_K_mol_atoms": null}, "ground_state": {"method": "r²SCAN+U", "program": "our DFT code", "energy_above_hull_meV_per_atom": 0, "magnetic_order": "ferromagnetic", "kind_of_order_is_decided_in_this_method": false}, "notes_on_the_results": {"notes": ["There are imaginary modes at 7 of the 8 wavevectors that were calculated. The lowest calculated mode is 46i cm⁻¹ at Γ. It has 100% of its kinetic energy on F. F moves furthest. So the crystal would distort at 0 K, unless zero-point motion prevents it. Heat can make such a structure stable, which harmonic phonons can't show.", "The sums over the modes don't count as values, since they need every mode to be real. With every imaginary mode, which is 4.6% of all, taken as a real one of the same size, the sums over the zone give a mean frequency of 217 cm⁻¹, a zero-point energy of 40.4 meV per atom, and at 298 K an entropy of 35.3 and a heat capacity of 21.9 J/(K·mol of atoms). The lowest gap in the spectrum runs from 132 to 170 cm⁻¹.", "The forces are those of its calculated ferromagnetic order at 0 K.", "The remaining notes are on the crystal's structure and ground state.", "The magnetic order is undecided, since the lowest states are too close to rank with confidence."]}, "run_times": {"this_property": ["Our DFT code, r²SCAN+U single point, 5 runs (10 atoms, 4×4×4 k-mesh, spin-polarised): 10 to 26 s each on 4 vCPUs (AMD EPYC), summing to 1.8 min.", "Our DFT code, r²SCAN+U single point, 33 runs (spin-polarised): from 13 s (20 atoms, 32 k-points) to 35 s (40 atoms, 16 k-points) on 16 vCPUs (AMD EPYC), summing to 15 min.", "Our DFT code, PBEsol+U single point, 2 runs (10 atoms, spin-polarised): 6 s (4×4×4 k-mesh) and 10 s (6×6×6 k-mesh) on 4 vCPUs (AMD EPYC).", "Our DFT code, PBEsol+U relaxation (10 atoms, 4×4×4 k-mesh, spin-polarised, 5 steps): 10 s on 4 vCPUs (AMD EPYC).", "Our DFT code, PBEsol+U single point with band energies, 2 runs (10 atoms, 6×6×6 k-mesh, spin-polarised): 13 s (bands at 32 k-points) and 16 s (bands at 17 k-points) on 4 vCPUs (AMD EPYC).", "Our DFT code, PBEsol+U DFPT permittivity and Born charges with their ground state (10 atoms, 4×4×4 k-mesh, further k-points of its own for the field's response, spin-polarised): 27 s on 4 vCPUs (AMD EPYC).", "phonopy, phonon spectrum and thermal properties from given force constants (10 atoms): 3 s on 4 vCPUs (Intel Xeon).", "phonopy, phonon density of states from given force constants (10 atoms): 4 s on 4 vCPUs (Intel Xeon).", "phonopy, phonon dispersion from given force constants (10 atoms): 2 s on 4 vCPUs (Intel Xeon).", "Together these used 4.1 vCPU-hours."]}}